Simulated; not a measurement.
{"formula": "Ba8Mg2Ag", "space_group": "C2/m", "property": "magnetic ground state among collinear orders", "method": {"name": "r²SCAN", "program": "dft", "known_error": "On metals with no moment on V to Ni or in an f shell in our tests, it told rightly whether a magnet has a net moment or is an antiferromagnet in 4 of 7, gave moments to 7 of 18 that have no magnetic order, and made weak magnets' moments several times too large. Its competing phases and elements may have used any of our builds. Put on one zero, their energies agreed within 0.13 meV per atom in nine of ten, but about one magnetic run in fifty ended in another state."}, "notes": ["The moments are spins alone, and a site's is that within a sphere whose radius is about 0.4 of its atom's shortest bond.", "A label such as Ba1 counts that element's sites, in the structure's order."], "caution": "Some of these results are doubtful; see the notes after them.", "values": {"magnetic_order": "antiferromagnetic", "kind_of_order_is_decided_in_this_method": true, "net_moment_μB_per_formula_unit": 0.0, "site_moments_μB": {"Ba1": [0.05, -0.05], "Ba2": [0.05, -0.05], "Ba3": [0.06, -0.06], "Ba4": [0.03, -0.03], "Mg": [0.01, -0.01]}, "list_of_orders": [{"order": "spins opposed in half of the Ba1–Mg pairs at 4.13 Å", "energy_meV_per_magnetic_atom": -3.9}, {"order": "spins opposed in all of the Ba3–Mg pairs at 3.74 Å, all of the Ba1–Ba4 pairs at 4.08 Å, none of the Ba1–Mg pairs at 4.13 Å, all of the Ba3–Mg pairs at 4.61 Å and all of the Ba4–Mg pairs at 5.26 Å", "energy_meV_per_magnetic_atom": -2.1}, {"order": "spins opposed in all of the Ba4–Mg pairs at 5.26 Å", "energy_meV_per_magnetic_atom": -1.8}, {"order": "parallel spins", "energy_meV_per_magnetic_atom": 0}]}, "structure": {"cell": {"a": 21.927, "b": 6.295, "c": 8.318, "beta": 107.75}, "sites": [["Ba", "4i", 0.0909, 0, 0.4263], ["Ba", "4i", 0.1516, 0, 0.9611], ["Ba", "4i", 0.2904, 0, 0.6977], ["Ba", "4i", 0.4779, 0, 0.2076], ["Mg", "4i", 0.3203, 0, 0.2836], ["Ag", "2a", 0, 0, 0]], "relaxed_in": "r²SCAN", "starting_structure": "a calculated one from the Alexandria database"}, "ground_state": {"method": "r²SCAN", "program": "dft", "energy_above_hull_meV_per_atom": null}, "notes_on_the_results": {"notes": ["By their coarse meshes of k-points, the list's energies can be several meV off.", "Spins are parallel out to 3.86 Å, and opposed in half of the Ba1–Ba4 pairs at 4.08 Å and in half of the Ba2–Ba3 pairs at 4.17 Å. Each spin is spread over several atoms or lies between them. The spin density's absolute value adds up to 4.85 μB per formula unit, and the moments within atomic spheres, without their signs, to 0.39. The state that counts as parallel spins has a net moment of 1.71 μB per formula unit, though part of that state's own spin density is opposed, so that its absolute value adds up to 4.18. DFT often gives a metal weak moments that the real one lacks, so this one's may not be real.", "This is the lowest state found from 19 collinear starts. The list's distances and energies, per Ba, are from rougher runs with fewer k-points, on the structure relaxed from parallel spins. The order that ends lowest has half of Ba1–Ba4 at 4.08 Å opposed. With the two compared states relaxed and with the full k-points, this state lies 6.3 meV per Ba below parallel spins. Most of the moment lies outside the spheres of the atoms that count as magnetic, so these energies aren't couplings between those atoms' spins. The list leaves out the starts that lost their opposed spins, or that were compared only on other k-points, and some higher states.", "In its magnetic order, a distortion strains the crystal by up to 0.3% and shifts atoms by up to 0.03 Å, which is averaged out in the structure that is given."]}}